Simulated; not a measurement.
{"material": "amorphous Mg₀.₆Sr₀.₄O₀.₆₁N₀.₂₆ on GaN", "family": "amorphous insulators on GaN and silicon carbide", "design": {"channel": "GaN", "host": "Mg", "guest": "Sr", "share": 0.4, "nitrogen": 0.3}, "what": "one periodic stack of amorphous Mg₀.₆Sr₀.₄O₀.₆₁N₀.₂₆ and GaN(0001), with two interfaces", "formula": "Ga120Mg41Sr27H18N140O47", "method": "Quenched from the melt with the learned potential PET-MAD, and partly relaxed in r²SCAN with the channel's inner planes held. The barriers use this stack's line-up, HSE06 edges for the channel, and dielectric-dependent PBE0 edges for the vibrating glass. The channel is two mirrored halves, whose backs are capped with hydrogen and face each other across a gap.", "check_against_measurements": {"summary": "Barriers for holes were compared with 18 photoemission values from three groups, mostly of simple oxides on GaN. A change of insulator within one group's values was 0.63 eV off, against 1.03 eV for predicting no change, but among the metal oxides alone it was hardly better than predicting no change. Barriers for electrons failed the same check (1.6 eV off, no better than no change), and oxynitrides, the interface's own dipole and the other properties are unchecked.", "properties": {"barrier for holes": {"bar": "missed, with an error in a change of 0.63 eV, where 0.5 was allowed and predicting no change gives 1.03", "least_change_taken_as_resolved": "0.65 eV"}}, "failed": {"barrier for electrons": "an error in a change of 1.63 eV, against a bar of 0.50 and 1.60 for predicting no change"}}, "known_limit": "Against 12 measured cases on GaN and SiC, ten of this method's conduction edges were within about 0.8 eV, as often high as low. MgO's was about 3 eV too low, and that of an oxide of Al and Ti 1.5 eV too high. So a change in the barrier for electrons between insulators was no better than predicting none.", "caveats": ["By our own rule, a cell is partly crystallised if its cations' strongest Bragg peak is over half a perfect crystal's. Glassy ones have 0.15 to 0.4 of it, and some lie between.", "The hybrid's gaps of these glasses can miss those of real films by about 2 eV either way. Silica's is 9.9 eV against a measured 8.9 (Afanas'ev and Stesmans, 2000), and MgO's barriers on GaN are 2.3 eV for holes and 0.1 for electrons, against a measured 1.2 and 2.8 (Supardan and colleagues, 2019)."], "why_null": "On GaN, this method put the conduction edge about 3 eV too low for MgO, and 1.5 eV too high for an oxide of Al and Ti, so it gives no barrier for electrons for insulators like those.", "against_photoemission": "This very pair wasn't compared. In the check's MgO on GaN, the insulator's conduction edge over the channel's valence edge is 2.91 eV below one group's measured value, and the barrier for holes is 1.12 eV above one group's measured value. Nitrogen moves the valence edge, and this design may miss by another amount.", "quench_ps": 13.8, "partly_crystallised": false, "strongest_bragg_peak_of_the_cations": 0.155, "barriers_ev": {"electrons": null, "holes": -0.881}, "r2scan_gap_at_one_k_point_ev": 0.045, "largest_force_left_ev_angstrom": 0.141, "structure_from_learned_potential": {"lattice_angstrom": [[9.567, 5.524, 0.0], [-9.567, 5.524, 0.0], [0.0, 0.0, 51.242]], "sites_fractional": [["Ga", 0.001, 0.5033, 0.5393], ["Ga", 0.1735, 0.8403, 0.5458], ["Ga", 0.9946, 0.0062, 0.554], ["Ga", 0.1639, 0.3347, 0.5492], ["Ga", 0.3325, 0.669, 0.5516], ["Ga", 0.3325, 0.1655, 0.538], ["Ga", 0.4921, 0.5021, 0.549], ["Ga", 0.6664, 0.8334, 0.5483], ["Ga", 0.5092, 0.0074, 0.5485], ["Ga", 0.6666, 0.3347, 0.5473], ["Ga", 0.8284, 0.6601, 0.545], ["Ga", 0.8326, 0.1688, 0.5492], ["N", 0.1687, 0.6711, 0.5347], ["N", 0.3415, 0.0022, 0.5339], ["N", 0.1616, 0.1626, 0.5357], ["N", 0.3274, 0.5028, 0.5351], ["N", 0.4992, 0.8359, 0.5362], ["N", 0.4998, 0.336, 0.5344], ["N", 0.6632, 0.6653, 0.5351], ["N", 0.8344, 0.0031, 0.5364], ["N", 0.6696, 0.1705, 0.5351], ["N", 0.831, 0.4966, 0.5327], ["N", 0.9997, 0.8377, 0.537], ["N", 0.998, 0.3333, 0.5351], ["Ga", 0.1702, 0.6688, 0.496], ["Ga", 0.3353, 0.9983, 0.4953], ["Ga", 0.1623, 0.1654, 0.4965], ["Ga", 0.3326, 0.5008, 0.4976], ["Ga", 0.4998, 0.8329, 0.4978], ["Ga", 0.5027, 0.3369, 0.4959], ["Ga", 0.6652, 0.6668, 0.4969], ["Ga", 0.8337, 0.9999, 0.4979], ["Ga", 0.6674, 0.1667, 0.497], ["Ga", 0.8317, 0.4995, 0.495], ["Ga", 0.9997, 0.8353, 0.4978], ["Ga", 0.9997, 0.3308, 0.4962], ["N", 0.0, 0.5, 0.4844], ["N", 0.1667, 0.8333, 0.4844], ["N", 0.0, 0.0, 0.4844], ["N", 0.1667, 0.3333, 0.4844], ["N", 0.3333, 0.6667, 0.4844], ["N", 0.3333, 0.1667, 0.4844], ["N", 0.5, 0.5, 0.4844], ["N", 0.6667, 0.8333, 0.4844], ["N", 0.5, 0.0, 0.4844], ["N", 0.6667, 0.3333, 0.4844], ["N", 0.8333, 0.6667, 0.4844], ["N", 0.8333, 0.1667, 0.4844], ["Ga", 0.0, 0.5, 0.4462], ["Ga", 0.1667, 0.8333, 0.4462], ["Ga", 0.0, 0.0, 0.4462], ["Ga", 0.1667, 0.3333, 0.4462], ["Ga", 0.3333, 0.6667, 0.4462], ["Ga", 0.3333, 0.1667, 0.4462], ["Ga", 0.5, 0.5, 0.4462], ["Ga", 0.6667, 0.8333, 0.4462], ["Ga", 0.5, 0.0, 0.4462], ["Ga", 0.6667, 0.3333, 0.4462], ["Ga", 0.8333, 0.6667, 0.4462], ["Ga", 0.8333, 0.1667, 0.4462], ["N", 0.1667, 0.6667, 0.4337], ["N", 0.3333, 1.0, 0.4337], ["N", 0.1667, 0.1667, 0.4337], ["N", 0.3333, 0.5, 0.4337], ["N", 0.5, 0.8333, 0.4337], ["N", 0.5, 0.3333, 0.4337], ["N", 0.6667, 0.6667, 0.4337], ["N", 0.8333, 1.0, 0.4337], ["N", 0.6667, 0.1667, 0.4337], ["N", 0.8333, 0.5, 0.4337], ["N", 0.0, 0.8333, 0.4337], ["N", 1.0, 0.3333, 0.4337], ["Ga", 0.1667, 0.6667, 0.3955], ["Ga", 0.3333, 1.0, 0.3955], ["Ga", 0.1667, 0.1667, 0.3955], ["Ga", 0.3333, 0.5, 0.3955], ["Ga", 0.5, 0.8333, 0.3955], ["Ga", 0.5, 0.3333, 0.3955], ["Ga", 0.6667, 0.6667, 0.3955], ["Ga", 0.8333, 1.0, 0.3955], ["Ga", 0.6667, 0.1667, 0.3955], ["Ga", 0.8333, 0.5, 0.3955], ["Ga", 0.0, 0.8333, 0.3955], ["Ga", 1.0, 0.3333, 0.3955], ["N", 0.0, 0.5, 0.383], ["N", 0.1667, 0.8333, 0.383], ["N", 0.0, 0.0, 0.383], ["N", 0.1667, 0.3333, 0.383], ["N", 0.3333, 0.6667, 0.383], ["N", 0.3333, 0.1667, 0.383], ["N", 0.5, 0.5, 0.383], ["N", 0.6667, 0.8333, 0.383], ["N", 0.5, 0.0, 0.383], ["N", 0.6667, 0.3333, 0.383], ["N", 0.8333, 0.6667, 0.383], ["N", 0.8333, 0.1667, 0.383], ["Ga", 0.0, 0.5, 0.3448], ["Ga", 0.1667, 0.8333, 0.3448], ["Ga", 0.0, 0.0, 0.3448], ["Ga", 0.1667, 0.3333, 0.3448], ["Ga", 0.3333, 0.6667, 0.3448], ["Ga", 0.3333, 0.1667, 0.3448], ["Ga", 0.5, 0.5, 0.3448], ["Ga", 0.6667, 0.8333, 0.3448], ["Ga", 0.5, 0.0, 0.3448], ["Ga", 0.6667, 0.3333, 0.3448], ["Ga", 0.8333, 0.6667, 0.3448], ["Ga", 0.8333, 0.1667, 0.3448], ["N", 0.1667, 0.6667, 0.3323], ["N", 0.3333, 1.0, 0.3323], ["N", 0.1667, 0.1667, 0.3323], ["N", 0.3333, 0.5, 0.3323], ["N", 0.5, 0.8333, 0.3323], ["N", 0.5, 0.3333, 0.3323], ["N", 0.6667, 0.6667, 0.3323], ["N", 0.8333, 1.0, 0.3323], ["N", 0.6667, 0.1667, 0.3323], ["N", 0.8333, 0.5, 0.3323], ["N", 0.0, 0.8333, 0.3323], ["N", 1.0, 0.3333, 0.3323], ["H", 0.3333, 1.0, 0.3124], ["H", 0.1667, 0.1667, 0.3124], ["H", 0.3333, 0.5, 0.3124], ["H", 0.5, 0.8333, 0.3124], ["H", 0.6667, 0.6667, 0.3124], ["H", 0.6667, 0.1667, 0.3124], ["H", 0.8333, 0.5, 0.3124], ["H", 0.0, 0.8333, 0.3124], ["H", 1.0, 0.3333, 0.3124], ["Ga", 0.0097, 0.5025, 0.999], ["Ga", 0.1706, 0.836, 0.9941], ["Ga", 0.002, 0.9979, 0.9997], ["Ga", 0.1728, 0.3376, 0.9988], ["Ga", 0.3339, 0.6728, 0.0135], ["Ga", 0.3311, 0.1616, 0.9994], ["Ga", 0.5004, 0.5018, 0.0029], ["Ga", 0.6625, 0.8281, 0.9962], ["Ga", 0.5052, 0.0033, 0.0002], ["Ga", 0.6665, 0.3333, 0.0089], ["Ga", 0.8371, 0.6707, 0.9981], ["Ga", 0.8415, 0.167, 0.9998], ["N", 0.1654, 0.6716, 0.0131], ["N", 0.3354, 0.9983, 0.0118], ["N", 0.1679, 0.1687, 0.0118], ["N", 0.3328, 0.5018, 0.0142], ["N", 0.5061, 0.8378, 0.0132], ["N", 0.4974, 0.3308, 0.0133], ["N", 0.6707, 0.6683, 0.0121], ["N", 0.8315, 0.9954, 0.0113], ["N", 0.6744, 0.169, 0.013], ["N", 0.8371, 0.5022, 0.011], ["N", 0.0039, 0.8323, 0.0112], ["N", 0.0056, 0.3352, 0.0121], ["Ga", 0.1616, 0.6681, 0.0517], ["Ga", 0.3322, 0.9986, 0.0498], ["Ga", 0.1664, 0.1664, 0.0503], ["Ga", 0.3322, 0.4959, 0.0526], ["Ga", 0.5064, 0.8387, 0.0521], ["Ga", 0.4971, 0.3319, 0.0521], ["Ga", 0.6686, 0.6686, 0.0503], ["Ga", 0.8336, 0.999, 0.0499], ["Ga", 0.6681, 0.1647, 0.0518], ["Ga", 0.8364, 0.5035, 0.0512], ["Ga", 0.0012, 0.8338, 0.0497], ["Ga", 0.0011, 0.3334, 0.0504], ["N", 0.0, 0.5, 0.0632], ["N", 0.1667, 0.8333, 0.0632], ["N", 0.0, 0.0, 0.0632], ["N", 0.1667, 0.3333, 0.0632], ["N", 0.3333, 0.6667, 0.0632], ["N", 0.3333, 0.1667, 0.0632], ["N", 0.5, 0.5, 0.0632], ["N", 0.6667, 0.8333, 0.0632], ["N", 0.5, 0.0, 0.0632], ["N", 0.6667, 0.3333, 0.0632], ["N", 0.8333, 0.6667, 0.0632], ["N", 0.8333, 0.1667, 0.0632], ["Ga", 0.0, 0.5, 0.1014], ["Ga", 0.1667, 0.8333, 0.1014], ["Ga", 0.0, 0.0, 0.1014], ["Ga", 0.1667, 0.3333, 0.1014], ["Ga", 0.3333, 0.6667, 0.1014], ["Ga", 0.3333, 0.1667, 0.1014], ["Ga", 0.5, 0.5, 0.1014], ["Ga", 0.6667, 0.8333, 0.1014], ["Ga", 0.5, 0.0, 0.1014], ["Ga", 0.6667, 0.3333, 0.1014], ["Ga", 0.8333, 0.6667, 0.1014], ["Ga", 0.8333, 0.1667, 0.1014], ["N", 0.1667, 0.6667, 0.1139], ["N", 0.3333, 1.0, 0.1139], ["N", 0.1667, 0.1667, 0.1139], ["N", 0.3333, 0.5, 0.1139], ["N", 0.5, 0.8333, 0.1139], ["N", 0.5, 0.3333, 0.1139], ["N", 0.6667, 0.6667, 0.1139], ["N", 0.8333, 1.0, 0.1139], ["N", 0.6667, 0.1667, 0.1139], ["N", 0.8333, 0.5, 0.1139], ["N", 0.0, 0.8333, 0.1139], ["N", 1.0, 0.3333, 0.1139], ["Ga", 0.1667, 0.6667, 0.1521], ["Ga", 0.3333, 1.0, 0.1521], ["Ga", 0.1667, 0.1667, 0.1521], ["Ga", 0.3333, 0.5, 0.1521], ["Ga", 0.5, 0.8333, 0.1521], ["Ga", 0.5, 0.3333, 0.1521], ["Ga", 0.6667, 0.6667, 0.1521], ["Ga", 0.8333, 1.0, 0.1521], ["Ga", 0.6667, 0.1667, 0.1521], ["Ga", 0.8333, 0.5, 0.1521], ["Ga", 0.0, 0.8333, 0.1521], ["Ga", 1.0, 0.3333, 0.1521], ["N", 0.0, 0.5, 0.1645], ["N", 0.1667, 0.8333, 0.1645], ["N", 0.0, 0.0, 0.1645], ["N", 0.1667, 0.3333, 0.1645], ["N", 0.3333, 0.6667, 0.1645], ["N", 0.3333, 0.1667, 0.1645], ["N", 0.5, 0.5, 0.1645], ["N", 0.6667, 0.8333, 0.1645], ["N", 0.5, 0.0, 0.1645], ["N", 0.6667, 0.3333, 0.1645], ["N", 0.8333, 0.6667, 0.1645], ["N", 0.8333, 0.1667, 0.1645], ["Ga", 0.0, 0.5, 0.2027], ["Ga", 0.1667, 0.8333, 0.2027], ["Ga", 0.0, 0.0, 0.2027], ["Ga", 0.1667, 0.3333, 0.2027], ["Ga", 0.3333, 0.6667, 0.2027], ["Ga", 0.3333, 0.1667, 0.2027], ["Ga", 0.5, 0.5, 0.2027], ["Ga", 0.6667, 0.8333, 0.2027], ["Ga", 0.5, 0.0, 0.2027], ["Ga", 0.6667, 0.3333, 0.2027], ["Ga", 0.8333, 0.6667, 0.2027], ["Ga", 0.8333, 0.1667, 0.2027], ["N", 0.1667, 0.6667, 0.2152], ["N", 0.3333, 1.0, 0.2152], ["N", 0.1667, 0.1667, 0.2152], ["N", 0.3333, 0.5, 0.2152], ["N", 0.5, 0.8333, 0.2152], ["N", 0.5, 0.3333, 0.2152], ["N", 0.6667, 0.6667, 0.2152], ["N", 0.8333, 1.0, 0.2152], ["N", 0.6667, 0.1667, 0.2152], ["N", 0.8333, 0.5, 0.2152], ["N", 0.0, 0.8333, 0.2152], ["N", 1.0, 0.3333, 0.2152], ["H", 0.3333, 1.0, 0.2351], ["H", 0.1667, 0.1667, 0.2351], ["H", 0.3333, 0.5, 0.2351], ["H", 0.5, 0.8333, 0.2351], ["H", 0.6667, 0.6667, 0.2351], ["H", 0.6667, 0.1667, 0.2351], ["H", 0.8333, 0.5, 0.2351], ["H", 0.0, 0.8333, 0.2351], ["H", 1.0, 0.3333, 0.2351], ["N", 0.6665, 0.3331, 0.8692], ["N", 0.5441, 0.409, 0.9196], ["O", 0.9069, 0.0052, 0.7127], ["N", 0.1806, 0.8418, 0.9572], ["O", 0.6155, 0.9384, 0.7569], ["O", 0.506, 0.3194, 0.7418], ["O", 0.9756, 0.9406, 0.8668], ["Mg", 0.7926, 0.8378, 0.6127], ["Mg", 0.587, 0.7752, 0.9212], ["N", 0.4968, 0.132, 0.7905], ["Mg", 0.3755, 0.0078, 0.9482], ["Sr", 0.7955, 0.3509, 0.948], ["Mg", 0.3686, 0.327, 0.9465], ["Sr", 0.2537, 0.1479, 0.8771], ["N", 0.5541, 0.0821, 0.7097], ["N", 0.3263, 0.6768, 0.5882], ["Mg", 0.4631, 0.5025, 0.894], ["Sr", 0.8966, 0.3922, 0.6103], ["Sr", 0.9285, 0.0378, 0.6647], ["Mg", 0.963, 0.0715, 0.8932], ["Mg", 0.1527, 0.3063, 0.7889], ["Mg", 0.5789, 0.9231, 0.7197], ["Mg", 0.3341, 0.971, 0.7143], ["Mg", 0.1544, 0.7673, 0.6609], ["O", 0.5725, 0.961, 0.8616], ["Sr", 0.3056, 0.8922, 0.8168], ["Sr", 0.5612, 0.7092, 0.6655], ["Sr", 0.189, 0.9918, 0.6241], ["N", 0.195, 0.7761, 0.6986], ["Sr", 0.0064, 0.6731, 0.8661], ["O", 0.8293, 0.1694, 0.5854], ["Sr", 0.4732, 0.4048, 0.6448], ["N", 0.1992, 0.0094, 0.7383], ["O", 0.1887, 0.87, 0.5817], ["Mg", 0.0131, 0.6611, 0.9432], ["Mg", 0.2581, 0.6585, 0.6283], ["Mg", 0.2858, 0.4866, 0.5985], ["Mg", 0.7162, 0.0541, 0.8883], ["Mg", 0.8383, 0.344, 0.8873], ["O", 0.3021, 0.8538, 0.6335], ["O", 0.8573, 0.1745, 0.9631], ["O", 0.8307, 0.6686, 0.9603], ["Sr", 0.8233, 0.5801, 0.6576], ["Mg", 0.4221, 0.4687, 0.7934], ["N", 0.9169, 0.5322, 0.909], ["Mg", 0.5964, 0.1196, 0.7562], ["Mg", 0.7195, 0.4992, 0.8969], ["O", 0.9107, 0.4545, 0.6936], ["Mg", 0.3543, 0.1622, 0.7608], ["N", 0.775, 0.9239, 0.9088], ["N", 0.1538, 0.3045, 0.5849], ["O", 0.673, 0.3143, 0.6368], ["Sr", 0.8388, 0.1011, 0.7776], ["Mg", 0.7872, 0.8111, 0.8783], ["Mg", 0.5256, 0.6684, 0.6047], ["Mg", 0.0531, 0.0726, 0.7439], ["O", 0.3744, 0.5718, 0.6338], ["N", 0.6789, 0.642, 0.6284], ["O", 0.6753, 0.3525, 0.5825], ["O", 0.6658, 0.6131, 0.872], ["Sr", 0.3924, 0.6353, 0.8466], ["N", 0.3396, 0.0477, 0.9102], ["O", 0.0238, 0.5137, 0.9635], ["Sr", 0.6658, 0.417, 0.7756], ["Mg", 0.9878, 0.1709, 0.6053], ["O", 0.3821, 0.2033, 0.6149], ["Mg", 0.3234, 0.2828, 0.5889], ["O", 0.2882, 0.404, 0.8712], ["O", 0.9375, 0.9324, 0.7722], ["Sr", 0.3976, 0.7027, 0.7641], ["Mg", 0.6741, 0.9994, 0.6006], ["O", 0.6865, 0.1645, 0.9155], ["Mg", 0.6696, 0.5215, 0.5964], ["O", 0.0664, 0.5788, 0.6421], ["O", 0.9208, 0.2211, 0.8813], ["Mg", 0.0491, 0.4263, 0.666], ["Mg", 0.0281, 0.1781, 0.9508], ["Mg", 0.4009, 0.2187, 0.8126], ["O", 0.0587, 0.2387, 0.7564], ["O", 0.9167, 0.684, 0.7389], ["O", 0.3293, 0.1547, 0.9634], ["O", 0.2977, 0.2597, 0.7869], ["O", 0.0917, 0.7674, 0.7952], ["O", 0.7036, 0.9356, 0.6366], ["Mg", 0.0546, 0.8394, 0.7633], ["Mg", 0.1666, 0.0209, 0.9392], ["O", 0.5891, 0.5036, 0.6859], ["Sr", 0.6863, 0.1395, 0.6615], ["O", 0.4726, 0.4938, 0.968], ["O", 0.5197, 0.0285, 0.5863], ["Sr", 0.1524, 0.4171, 0.9075], ["O", 0.0047, 0.0008, 0.9628], ["Mg", 0.9984, 0.8128, 0.5846], ["O", 0.1922, 0.3514, 0.9618], ["N", 0.4733, 0.4839, 0.5852], ["Sr", 0.6645, 0.3465, 0.7096], ["O", 0.5317, 0.5872, 0.7643], ["O", 0.155, 0.5769, 0.741], ["O", 0.9958, 0.1892, 0.8139], ["O", 0.4785, 0.7211, 0.7129], ["Sr", 0.0391, 0.992, 0.8179], ["O", 0.022, 0.8505, 0.6569], ["Mg", 0.655, 0.4741, 0.8453], ["O", 0.2257, 0.7068, 0.8552], ["O", 0.5369, 0.0273, 0.9651], ["O", 0.1179, 0.1661, 0.9178], ["N", 0.395, 0.6346, 0.9109], ["O", 0.7946, 0.2979, 0.7591], ["O", 0.2722, 0.068, 0.8352], ["O", 0.8483, 0.6369, 0.5801], ["Sr", 0.991, 0.3219, 0.722], ["Mg", 0.6356, 0.5634, 0.9482], ["Sr", 0.0745, 0.364, 0.8437], ["Mg", 0.5538, 0.2081, 0.606], ["Mg", 0.8348, 0.8568, 0.947], ["Mg", 0.5367, 0.2134, 0.9053], ["Sr", 0.0455, 0.5357, 0.7819], ["Sr", 0.3661, 0.8538, 0.8903], ["N", 0.9463, 0.2414, 0.6433], ["Mg", 0.6887, 0.028, 0.946], ["Mg", 0.2705, 0.6429, 0.7065], ["Sr", 0.415, 0.4561, 0.7211], ["Sr", 0.7413, 0.7732, 0.7457], ["Sr", 0.0253, 0.8673, 0.7041], ["Sr", 0.6487, 0.1672, 0.8336], ["O", 0.1961, 0.4527, 0.6924], ["N", 0.9816, 0.9792, 0.5925], ["N", 0.812, 0.4216, 0.85], ["O", 0.6616, 0.8337, 0.5844], ["Mg", 0.0267, 0.6149, 0.7191], ["N", 0.2631, 0.5175, 0.8034], ["Mg", 0.3453, 0.8629, 0.5964], ["O", 0.5396, 0.4262, 0.8159], ["N", 0.6415, 0.8141, 0.9594], ["Sr", 0.3404, 0.6224, 0.9574]]}, "structure_after_r2scan": {"lattice_angstrom": [[9.567, 5.524, 0.0], [-9.567, 5.524, 0.0], [0.0, 0.0, 51.242]], "sites_fractional": [["Ga", 0.0004, 0.5013, 0.5397], ["Ga", 0.1728, 0.8382, 0.5458], ["Ga", 0.9945, 0.0036, 0.5543], ["Ga", 0.1627, 0.3289, 0.5494], ["Ga", 0.332, 0.6658, 0.5515], ["Ga", 0.3319, 0.1638, 0.5427], ["Ga", 0.4908, 0.4971, 0.5493], ["Ga", 0.6652, 0.8303, 0.5485], ["Ga", 0.5072, 0.005, 0.5487], ["Ga", 0.665, 0.3325, 0.5476], ["Ga", 0.8268, 0.6582, 0.5452], ["Ga", 0.8314, 0.1657, 0.5494], ["N", 0.1683, 0.669, 0.5347], ["N", 0.3404, 0.0006, 0.5341], ["N", 0.1593, 0.1591, 0.5352], ["N", 0.3266, 0.4996, 0.5352], ["N", 0.4989, 0.8341, 0.5363], ["N", 0.5004, 0.3345, 0.5342], ["N", 0.6619, 0.6633, 0.5351], ["N", 0.8331, 0.0, 0.5365], ["N", 0.6687, 0.1682, 0.5353], ["N", 0.8305, 0.4949, 0.533], ["N", 0.9987, 0.8344, 0.5368], ["N", 0.997, 0.3311, 0.5353], ["Ga", 0.1699, 0.6688, 0.4963], ["Ga", 0.3354, 0.0, 0.496], ["Ga", 0.1637, 0.165, 0.4971], ["Ga", 0.3325, 0.5004, 0.4978], ["Ga", 0.4997, 0.8331, 0.498], ["Ga", 0.5009, 0.3351, 0.4964], ["Ga", 0.6646, 0.6662, 0.4972], ["Ga", 0.834, 0.9996, 0.4982], ["Ga", 0.6671, 0.1665, 0.4973], ["Ga", 0.8313, 0.4991, 0.4954], ["Ga", 0.9997, 0.8354, 0.498], ["Ga", 0.9997, 0.3303, 0.4966], ["N", 0.0, 0.5, 0.4844], ["N", 0.1667, 0.8333, 0.4844], ["N", 0.0, 0.0, 0.4844], ["N", 0.1667, 0.3333, 0.4844], ["N", 0.3333, 0.6667, 0.4844], ["N", 0.3333, 0.1667, 0.4844], ["N", 0.5, 0.5, 0.4844], ["N", 0.6667, 0.8333, 0.4844], ["N", 0.5, 0.0, 0.4844], ["N", 0.6667, 0.3333, 0.4844], ["N", 0.8333, 0.6667, 0.4844], ["N", 0.8333, 0.1667, 0.4844], ["Ga", 0.0, 0.5, 0.4462], ["Ga", 0.1667, 0.8333, 0.4462], ["Ga", 0.0, 0.0, 0.4462], ["Ga", 0.1667, 0.3333, 0.4462], ["Ga", 0.3333, 0.6667, 0.4462], ["Ga", 0.3333, 0.1667, 0.4462], ["Ga", 0.5, 0.5, 0.4462], ["Ga", 0.6667, 0.8333, 0.4462], ["Ga", 0.5, 0.0, 0.4462], ["Ga", 0.6667, 0.3333, 0.4462], ["Ga", 0.8333, 0.6667, 0.4462], ["Ga", 0.8333, 0.1667, 0.4462], ["N", 0.1667, 0.6667, 0.4337], ["N", 0.3333, 1.0, 0.4337], ["N", 0.1667, 0.1667, 0.4337], ["N", 0.3333, 0.5, 0.4337], ["N", 0.5, 0.8333, 0.4337], ["N", 0.5, 0.3333, 0.4337], ["N", 0.6667, 0.6667, 0.4337], ["N", 0.8333, 1.0, 0.4337], ["N", 0.6667, 0.1667, 0.4337], ["N", 0.8333, 0.5, 0.4337], ["N", 0.0, 0.8333, 0.4337], ["N", 1.0, 0.3333, 0.4337], ["Ga", 0.1667, 0.6667, 0.3955], ["Ga", 0.3333, 1.0, 0.3955], ["Ga", 0.1667, 0.1667, 0.3955], ["Ga", 0.3333, 0.5, 0.3955], ["Ga", 0.5, 0.8333, 0.3955], ["Ga", 0.5, 0.3333, 0.3955], ["Ga", 0.6667, 0.6667, 0.3955], ["Ga", 0.8333, 1.0, 0.3955], ["Ga", 0.6667, 0.1667, 0.3955], ["Ga", 0.8333, 0.5, 0.3955], ["Ga", 0.0, 0.8333, 0.3955], ["Ga", 1.0, 0.3333, 0.3955], ["N", 0.0, 0.5, 0.383], ["N", 0.1667, 0.8333, 0.383], ["N", 0.0, 0.0, 0.383], ["N", 0.1667, 0.3333, 0.383], ["N", 0.3333, 0.6667, 0.383], ["N", 0.3333, 0.1667, 0.383], ["N", 0.5, 0.5, 0.383], ["N", 0.6667, 0.8333, 0.383], ["N", 0.5, 0.0, 0.383], ["N", 0.6667, 0.3333, 0.383], ["N", 0.8333, 0.6667, 0.383], ["N", 0.8333, 0.1667, 0.383], ["Ga", 0.0, 0.5, 0.3448], ["Ga", 0.1667, 0.8333, 0.3448], ["Ga", 0.0, 0.0, 0.3448], ["Ga", 0.1667, 0.3333, 0.3448], ["Ga", 0.3333, 0.6667, 0.3448], ["Ga", 0.3333, 0.1667, 0.3448], ["Ga", 0.5, 0.5, 0.3448], ["Ga", 0.6667, 0.8333, 0.3448], ["Ga", 0.5, 0.0, 0.3448], ["Ga", 0.6667, 0.3333, 0.3448], ["Ga", 0.8333, 0.6667, 0.3448], ["Ga", 0.8333, 0.1667, 0.3448], ["N", 0.1667, 0.6667, 0.3323], ["N", 0.3333, 1.0, 0.3323], ["N", 0.1667, 0.1667, 0.3323], ["N", 0.3333, 0.5, 0.3323], ["N", 0.5, 0.8333, 0.3323], ["N", 0.5, 0.3333, 0.3323], ["N", 0.6667, 0.6667, 0.3323], ["N", 0.8333, 1.0, 0.3323], ["N", 0.6667, 0.1667, 0.3323], ["N", 0.8333, 0.5, 0.3323], ["N", 0.0, 0.8333, 0.3323], ["N", 1.0, 0.3333, 0.3323], ["H", 0.3333, 1.0, 0.3124], ["H", 0.1667, 0.1667, 0.3124], ["H", 0.3333, 0.5, 0.3124], ["H", 0.5, 0.8333, 0.3124], ["H", 0.6667, 0.6667, 0.3124], ["H", 0.6667, 0.1667, 0.3124], ["H", 0.8333, 0.5, 0.3124], ["H", 0.0, 0.8333, 0.3124], ["H", 1.0, 0.3333, 0.3124], ["Ga", 0.0057, 0.5022, 0.9991], ["Ga", 0.1688, 0.8359, 0.9943], ["Ga", 0.0001, 0.9966, 0.9997], ["Ga", 0.1701, 0.336, 0.9988], ["Ga", 0.3336, 0.6733, 0.0131], ["Ga", 0.3322, 0.1636, 0.9993], ["Ga", 0.5001, 0.4997, 0.002], ["Ga", 0.6614, 0.8281, 0.9965], ["Ga", 0.5059, 0.0059, 0.0003], ["Ga", 0.6645, 0.3366, 0.9984], ["Ga", 0.8364, 0.6675, 0.9985], ["Ga", 0.8371, 0.1656, 0.9999], ["N", 0.1653, 0.6713, 0.0131], ["N", 0.334, 0.9984, 0.0118], ["N", 0.166, 0.1676, 0.0118], ["N", 0.3323, 0.5021, 0.0136], ["N", 0.5048, 0.8381, 0.0135], ["N", 0.496, 0.3307, 0.0132], ["N", 0.6696, 0.6674, 0.0121], ["N", 0.8313, 0.9955, 0.0118], ["N", 0.6734, 0.1716, 0.0126], ["N", 0.8385, 0.5036, 0.012], ["N", 0.0026, 0.8324, 0.0114], ["N", 0.0041, 0.3344, 0.012], ["Ga", 0.1606, 0.6677, 0.0514], ["Ga", 0.3324, 0.9991, 0.0497], ["Ga", 0.1665, 0.1663, 0.0501], ["Ga", 0.3327, 0.4957, 0.052], ["Ga", 0.5064, 0.8393, 0.0518], ["Ga", 0.4997, 0.3316, 0.0507], ["Ga", 0.6686, 0.668, 0.0501], ["Ga", 0.8334, 0.9994, 0.0498], ["Ga", 0.6683, 0.1685, 0.0503], ["Ga", 0.8331, 0.5004, 0.05], ["Ga", 0.0003, 0.8329, 0.0496], ["Ga", 0.0003, 0.3333, 0.0501], ["N", 0.0, 0.5, 0.0632], ["N", 0.1667, 0.8333, 0.0632], ["N", 0.0, 0.0, 0.0632], ["N", 0.1667, 0.3333, 0.0632], ["N", 0.3333, 0.6667, 0.0632], ["N", 0.3333, 0.1667, 0.0632], ["N", 0.5, 0.5, 0.0632], ["N", 0.6667, 0.8333, 0.0632], ["N", 0.5, 0.0, 0.0632], ["N", 0.6667, 0.3333, 0.0632], ["N", 0.8333, 0.6667, 0.0632], ["N", 0.8333, 0.1667, 0.0632], ["Ga", 0.0, 0.5, 0.1014], ["Ga", 0.1667, 0.8333, 0.1014], ["Ga", 0.0, 0.0, 0.1014], ["Ga", 0.1667, 0.3333, 0.1014], ["Ga", 0.3333, 0.6667, 0.1014], ["Ga", 0.3333, 0.1667, 0.1014], ["Ga", 0.5, 0.5, 0.1014], ["Ga", 0.6667, 0.8333, 0.1014], ["Ga", 0.5, 0.0, 0.1014], ["Ga", 0.6667, 0.3333, 0.1014], ["Ga", 0.8333, 0.6667, 0.1014], ["Ga", 0.8333, 0.1667, 0.1014], ["N", 0.1667, 0.6667, 0.1139], ["N", 0.3333, 1.0, 0.1139], ["N", 0.1667, 0.1667, 0.1139], ["N", 0.3333, 0.5, 0.1139], ["N", 0.5, 0.8333, 0.1139], ["N", 0.5, 0.3333, 0.1139], ["N", 0.6667, 0.6667, 0.1139], ["N", 0.8333, 1.0, 0.1139], ["N", 0.6667, 0.1667, 0.1139], ["N", 0.8333, 0.5, 0.1139], ["N", 0.0, 0.8333, 0.1139], ["N", 1.0, 0.3333, 0.1139], ["Ga", 0.1667, 0.6667, 0.1521], ["Ga", 0.3333, 1.0, 0.1521], ["Ga", 0.1667, 0.1667, 0.1521], ["Ga", 0.3333, 0.5, 0.1521], ["Ga", 0.5, 0.8333, 0.1521], ["Ga", 0.5, 0.3333, 0.1521], ["Ga", 0.6667, 0.6667, 0.1521], ["Ga", 0.8333, 1.0, 0.1521], ["Ga", 0.6667, 0.1667, 0.1521], ["Ga", 0.8333, 0.5, 0.1521], ["Ga", 0.0, 0.8333, 0.1521], ["Ga", 1.0, 0.3333, 0.1521], ["N", 0.0, 0.5, 0.1645], ["N", 0.1667, 0.8333, 0.1645], ["N", 0.0, 0.0, 0.1645], ["N", 0.1667, 0.3333, 0.1645], ["N", 0.3333, 0.6667, 0.1645], ["N", 0.3333, 0.1667, 0.1645], ["N", 0.5, 0.5, 0.1645], ["N", 0.6667, 0.8333, 0.1645], ["N", 0.5, 0.0, 0.1645], ["N", 0.6667, 0.3333, 0.1645], ["N", 0.8333, 0.6667, 0.1645], ["N", 0.8333, 0.1667, 0.1645], ["Ga", 0.0, 0.5, 0.2027], ["Ga", 0.1667, 0.8333, 0.2027], ["Ga", 0.0, 0.0, 0.2027], ["Ga", 0.1667, 0.3333, 0.2027], ["Ga", 0.3333, 0.6667, 0.2027], ["Ga", 0.3333, 0.1667, 0.2027], ["Ga", 0.5, 0.5, 0.2027], ["Ga", 0.6667, 0.8333, 0.2027], ["Ga", 0.5, 0.0, 0.2027], ["Ga", 0.6667, 0.3333, 0.2027], ["Ga", 0.8333, 0.6667, 0.2027], ["Ga", 0.8333, 0.1667, 0.2027], ["N", 0.1667, 0.6667, 0.2152], ["N", 0.3333, 1.0, 0.2152], ["N", 0.1667, 0.1667, 0.2152], ["N", 0.3333, 0.5, 0.2152], ["N", 0.5, 0.8333, 0.2152], ["N", 0.5, 0.3333, 0.2152], ["N", 0.6667, 0.6667, 0.2152], ["N", 0.8333, 1.0, 0.2152], ["N", 0.6667, 0.1667, 0.2152], ["N", 0.8333, 0.5, 0.2152], ["N", 0.0, 0.8333, 0.2152], ["N", 1.0, 0.3333, 0.2152], ["H", 0.3333, 1.0, 0.2351], ["H", 0.1667, 0.1667, 0.2351], ["H", 0.3333, 0.5, 0.2351], ["H", 0.5, 0.8333, 0.2351], ["H", 0.6667, 0.6667, 0.2351], ["H", 0.6667, 0.1667, 0.2351], ["H", 0.8333, 0.5, 0.2351], ["H", 0.0, 0.8333, 0.2351], ["H", 1.0, 0.3333, 0.2351], ["N", 0.6632, 0.3219, 0.8684], ["N", 0.5379, 0.3945, 0.9184], ["O", 0.8966, 0.9816, 0.713], ["N", 0.1746, 0.8399, 0.9576], ["O", 0.614, 0.9205, 0.7574], ["O", 0.5014, 0.3048, 0.742], ["O", 0.9719, 0.9308, 0.8664], ["Mg", 0.7888, 0.83, 0.6127], ["Mg", 0.5866, 0.7601, 0.9229], ["N", 0.4929, 0.1161, 0.7904], ["Mg", 0.3705, 0.003, 0.9482], ["Sr", 0.8085, 0.3409, 0.9461], ["Mg", 0.3618, 0.3222, 0.946], ["Sr", 0.2507, 0.1376, 0.8771], ["N", 0.5489, 0.0652, 0.711], ["N", 0.3249, 0.6719, 0.5881], ["Mg", 0.4617, 0.4947, 0.8939], ["Sr", 0.8936, 0.3816, 0.6107], ["Sr", 0.9212, 0.0179, 0.665], ["Mg", 0.9594, 0.0622, 0.8934], ["Mg", 0.1497, 0.2924, 0.7886], ["Mg", 0.5802, 0.9092, 0.7201], ["Mg", 0.3292, 0.9516, 0.7148], ["Mg", 0.149, 0.7559, 0.6608], ["O", 0.5709, 0.9489, 0.8607], ["Sr", 0.3056, 0.8795, 0.8172], ["Sr", 0.5597, 0.7041, 0.6658], ["Sr", 0.1874, 0.9875, 0.6248], ["N", 0.1906, 0.7591, 0.6985], ["Sr", 0.0039, 0.6651, 0.8644], ["O", 0.8274, 0.1619, 0.5855], ["Sr", 0.4591, 0.4, 0.6462], ["N", 0.1949, 0.9919, 0.7387], ["O", 0.1864, 0.8636, 0.5818], ["Mg", 0.0099, 0.6578, 0.9434], ["Mg", 0.2544, 0.6514, 0.6281], ["Mg", 0.2838, 0.4807, 0.598], ["Mg", 0.7117, 0.0413, 0.8882], ["Mg", 0.8356, 0.3364, 0.8861], ["O", 0.2965, 0.8452, 0.6335], ["O", 0.8557, 0.1652, 0.9633], ["O", 0.8302, 0.6661, 0.9605], ["Sr", 0.8128, 0.5624, 0.6581], ["Mg", 0.418, 0.4517, 0.7931], ["N", 0.9131, 0.526, 0.9083], ["Mg", 0.5919, 0.1009, 0.7566], ["Mg", 0.7151, 0.4886, 0.8961], ["O", 0.9067, 0.4359, 0.6937], ["Mg", 0.3517, 0.1458, 0.761], ["N", 0.7707, 0.9113, 0.9087], ["N", 0.1523, 0.2969, 0.5851], ["O", 0.6774, 0.3029, 0.637], ["Sr", 0.8361, 0.0872, 0.7775], ["Mg", 0.7821, 0.8017, 0.8778], ["Mg", 0.5225, 0.6633, 0.6051], ["Mg", 0.0495, 0.0553, 0.7444], ["O", 0.3704, 0.5658, 0.6339], ["N", 0.6748, 0.6351, 0.6292], ["O", 0.6732, 0.3479, 0.5829], ["O", 0.6606, 0.603, 0.8715], ["Sr", 0.3923, 0.6219, 0.8457], ["N", 0.3345, 0.0368, 0.9102], ["O", 0.0294, 0.5144, 0.9637], ["Sr", 0.663, 0.4012, 0.7756], ["Mg", 0.987, 0.163, 0.6058], ["O", 0.3819, 0.2014, 0.6171], ["Mg", 0.3239, 0.2751, 0.5895], ["O", 0.2873, 0.3955, 0.8709], ["O", 0.9336, 0.9164, 0.7727], ["Sr", 0.3931, 0.6867, 0.7638], ["Mg", 0.6711, 0.9933, 0.6009], ["O", 0.6793, 0.1496, 0.915], ["Mg", 0.6656, 0.5155, 0.5971], ["O", 0.0632, 0.5671, 0.642], ["O", 0.9179, 0.2131, 0.8813], ["Mg", 0.0505, 0.4137, 0.6657], ["Mg", 0.0268, 0.1725, 0.9509], ["Mg", 0.3988, 0.2035, 0.8126], ["O", 0.0563, 0.2224, 0.7561], ["O", 0.9144, 0.6659, 0.7396], ["O", 0.3228, 0.151, 0.9633], ["O", 0.2915, 0.241, 0.7873], ["O", 0.0888, 0.7528, 0.7961], ["O", 0.6975, 0.9272, 0.6365], ["Mg", 0.0496, 0.8223, 0.7641], ["Mg", 0.1613, 0.0141, 0.9395], ["O", 0.5881, 0.4907, 0.6863], ["Sr", 0.6929, 0.1324, 0.6619], ["O", 0.4763, 0.4936, 0.9668], ["O", 0.5175, 0.0237, 0.5864], ["Sr", 0.1521, 0.4129, 0.9065], ["O", 0.9997, 0.9947, 0.963], ["Mg", 0.9969, 0.8066, 0.5856], ["O", 0.1905, 0.3465, 0.9619], ["N", 0.4713, 0.4792, 0.5855], ["Sr", 0.6608, 0.3291, 0.7103], ["O", 0.5269, 0.5707, 0.764], ["O", 0.1514, 0.5586, 0.7408], ["O", 0.9933, 0.1799, 0.8137], ["O", 0.4761, 0.7079, 0.713], ["Sr", 0.0398, 0.9844, 0.818], ["O", 0.0193, 0.842, 0.6573], ["Mg", 0.6517, 0.4636, 0.845], ["O", 0.2212, 0.6868, 0.8557], ["O", 0.53, 0.0203, 0.9651], ["O", 0.1157, 0.1607, 0.9178], ["N", 0.3945, 0.6259, 0.9112], ["O", 0.7908, 0.2803, 0.7591], ["O", 0.2703, 0.0544, 0.8357], ["O", 0.8418, 0.6352, 0.5804], ["Sr", 0.9906, 0.3076, 0.7218], ["Mg", 0.6404, 0.5172, 0.9501], ["Sr", 0.0736, 0.3576, 0.8431], ["Mg", 0.5516, 0.2034, 0.6067], ["Mg", 0.8279, 0.846, 0.948], ["Mg", 0.5323, 0.2016, 0.9055], ["Sr", 0.0416, 0.5208, 0.7816], ["Sr", 0.3659, 0.8424, 0.8902], ["N", 0.9492, 0.2288, 0.6435], ["Mg", 0.6816, 0.0187, 0.9466], ["Mg", 0.2688, 0.6284, 0.7061], ["Sr", 0.4134, 0.4426, 0.7213], ["Sr", 0.7368, 0.7585, 0.7459], ["Sr", 0.0214, 0.8496, 0.7048], ["Sr", 0.6504, 0.1577, 0.8331], ["O", 0.1973, 0.4384, 0.6921], ["N", 0.978, 0.9723, 0.5929], ["N", 0.8105, 0.4141, 0.8493], ["O", 0.6581, 0.8276, 0.5846], ["Mg", 0.0229, 0.5972, 0.719], ["N", 0.261, 0.5032, 0.8031], ["Mg", 0.3432, 0.8578, 0.5965], ["O", 0.537, 0.4113, 0.8155], ["N", 0.64, 0.8189, 0.9602], ["Sr", 0.3374, 0.6162, 0.9575]]}, "definitions": "The barrier for holes is the channel's valence edge less the insulator's, and that for electrons is the insulator's conduction edge less the channel's. By our own rule, the glass's valence edge passes over one filled level for every 20 anions, which in oxides usually puts it 0.2 to 0.7 eV under the highest, and with nitrogen can put it further. Its conduction edge passes over up to as many empty levels that are spread over fewer than ten atoms.", "run_times": ["r²SCAN and HSE06 on the channel's crystal (4 atoms): 11 s on 16 vCPUs (Intel Xeon).", "melt, quench and vibrations of the glass with PET-MAD, 6 runs (121 atoms): 2,590 to 3,122 s each on 4 vCPUs (AMD EPYC).", "r²SCAN relaxation of the glass in the DFT code, 6 runs (121 atoms): 208 to 707 s each on 16 vCPUs (Intel Xeon).", "levels of the glass in the DFT code, once with HSE06 and twice with dielectric-dependent PBE0, 6 runs (121 atoms): 624 to 1,468 s each on 16 vCPUs (Intel Xeon).", "melt and quench of the insulator on the channel with PET-MAD, 10 runs (303 atoms): 765 to 2,216 s each on 16 vCPUs (AMD EPYC, Intel Xeon).", "r²SCAN relaxation of the stack in the DFT code, 10 runs (393 atoms): 577 to 1,870 s each on 16 vCPUs (Intel Xeon)."]}